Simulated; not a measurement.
{"material": "Ag(111) on NiSi(111) (MnP structure)", "family": "metal films on silicides and a germanide", "design": {"metal": "Ag(111)", "substrate": "NiSi(111)"}, "interface": "Ag(111) on NiSi(111) (MnP structure)", "metal_structure": "fcc", "model": "A clean film on a clean face, at 0 K. It is strained to a common cell with at least six of its atoms to a layer, and never to a smaller one or a multiple of that, even where the two lattices match, so it usually meets the face at many different sites. The work of adhesion is the work to part them, or twice the metal's surface energy if that is less. The contact angle follows from it by the Young–Dupré equation.", "method": "r²SCAN+rVV10 with PAW at 450 eV, in the DFT code. The learned potential PET-MAD searched for the face's reconstruction and the film's placing, and DFT relaxed the lowest that it found, with the ceramic's lower half held and the film's outer layers rigid. There is no dipole correction. Each material's crystal and surface energy, and an insulator's band edges, were calculated once beforehand, and aren't among this design's timed runs.", "check_against_measurements": {"summary": "No measurement of wetting was found for these crystals, so the values are unchecked. On insulating oxides and halides, the same method's changes were 0.73 J/m² off, against 0.84 for predicting none.", "properties": {}}, "work_of_adhesion_J_per_m2": 2.22, "work_to_part_J_per_m2": 2.22, "work_to_part_before_sides_relax_J_per_m2": 2.36, "work_to_part_by_PET_MAD_J_per_m2": 1.7, "given_back_as_sides_relax_J_per_m2": {"film": 0.1, "ceramic": 0.05}, "contact_angle_degrees": 38, "metal_surface_energy_J_per_m2": 1.24, "ceramic_surface_energy_mean_of_both_faces_J_per_m2": 2.08, "first_layer_above_highest_ceramic_atom_angstrom": 1.87, "first_layer_to_nearest_ceramic_atom": {"Ag–Ni": {"least_angstrom": 2.5, "mean_angstrom": 2.78, "film_atoms": 11, "film_atoms_near_the_least": 8, "near_means_within_angstrom": 0.35}, "Ag–Si": {"least_angstrom": 2.45, "mean_angstrom": 2.79, "film_atoms": 11, "film_atoms_near_the_least": 8, "near_means_within_angstrom": 0.35}}, "in_the_top_angstrom_of_a_cell_of_the_bare_face": "3 Ni and 4 Si", "area_angstrom2": 75.8, "film_principal_strains": [-0.0101, -0.0322], "angle_as_laid_between_film_shortest_in_plane_bond_and_face_shortest_repeat_degrees": 23.9, "k_mesh": [4, 3, 1], "crystals": ["NiSi is indexed in Pnma, with a = 5.106 Å, b = 3.337 Å, c = 5.549 Å, as DFT relaxed it. It started from the Crystallography Open Database's entry 2300558, which PET-MAD relaxed first."], "structure_relaxed_by_PET_MAD": {"cell_angstrom": [[4.275, 6.212, 0.0], [-7.925, 6.212, 0.0], [0.0, 0.0, 29.038]], "elements": ["Ni", "Ni", "Si", "Si", "Ni", "Ni", "Si", "Si", "Si", "Si", "Ni", "Ni", "Si", "Si", "Ni", "Ni", "Ni", "Ni", "Si", "Si", "Ni", "Ni", "Si", "Si", "Si", "Si", "Ni", "Ni", "Si", "Si", "Ni", "Ni", "Ni", "Ni", "Si", "Si", "Ni", "Ni", "Si", "Si", "Si", "Si", "Ni", "Ni", "Si", "Si", "Ni", "Ni", "Ni", "Ni", "Si", "Si", "Ni", "Ni", "Si", "Si", "Si", "Si", "Ni", "Ni", "Si", "Si", "Ni", "Ni", "Ag", "Ag", "Ag", "Ag", "Ag", "Ag", "Ag", "Ag", "Ag", "Ag", "Ag", "Ag", "Ag", "Ag", "Ag", "Ag", "Ag", "Ag", "Ag", "Ag", "Ag", "Ag", "Ag", "Ag", "Ag", "Ag", "Ag", "Ag", "Ag", "Ag", "Ag", "Ag", "Ag", "Ag", "Ag", "Ag", "Ag", "Ag", "Ag", "Ag", "Ag", "Ag", "Ag", "Ag"], "positions_angstrom": [[-5.387, 9.646, 5.5], [-3.562, 3.434, 5.5], [0.375, 2.966, 5.784], [-1.45, 9.179, 5.784], [-1.313, 4.543, 6.157], [-3.138, 10.755, 6.157], [0.251, 6.2, 6.136], [-5.849, 6.2, 6.136], [2.616, 5.547, 6.048], [-3.484, 5.547, 6.048], [-0.099, 0.843, 6.418], [-1.924, 7.055, 6.418], [-3.733, 8.477, 6.472], [-1.908, 2.265, 6.472], [-5.943, 8.16, 7.347], [0.157, 8.16, 7.347], [1.037, 4.431, 7.529], [-5.063, 4.431, 7.529], [-3.025, 10.318, 8.31], [-1.2, 4.106, 8.31], [3.174, 5.622, 8.47], [-2.926, 5.622, 8.47], [0.301, 1.17, 8.656], [-1.525, 7.382, 8.656], [-5.173, 6.4, 8.691], [0.927, 6.4, 8.691], [-3.765, 8.162, 8.837], [-1.939, 1.95, 8.837], [-5.483, 9.692, 9.061], [-3.658, 3.48, 9.061], [0.202, 3.158, 9.784], [-1.623, 9.371, 9.784], [-0.779, 5.635, 10.07], [-6.882, 5.64, 10.071], [3.088, 5.321, 10.788], [-3.017, 5.33, 10.778], [-4.73, 6.864, 10.977], [1.368, 6.852, 10.983], [-3.326, 8.637, 11.149], [-1.504, 2.405, 11.141], [0.96, 1.43, 11.175], [-0.87, 7.64, 11.176], [-5.565, 9.388, 11.363], [-3.746, 3.181, 11.363], [0.616, 4.673, 11.56], [-5.478, 4.69, 11.548], [-3.46, 10.583, 12.375], [-1.652, 4.36, 12.35], [-2.56, 6.895, 12.49], [-0.71, 0.665, 12.487], [-4.789, 6.589, 13.291], [1.326, 6.531, 13.282], [-6.56, 8.014, 13.452], [-0.425, 8.015, 13.44], [-5.036, 9.571, 13.807], [-3.208, 3.394, 13.843], [-2.663, 8.783, 13.802], [-0.856, 2.58, 13.745], [0.657, 4.294, 13.796], [-5.428, 4.298, 13.757], [-1.034, 5.889, 13.966], [-7.095, 5.893, 14.085], [2.936, 5.474, 14.39], [-3.208, 5.529, 14.41], [1.579, 7.646, 15.779], [1.262, 10.394, 16.54], [-1.206, 11.663, 16.265], [4.12, 6.588, 16.465], [3.471, 12.174, 16.414], [0.996, 13.423, 16.376], [-1.559, 14.504, 16.138], [3.821, 9.367, 16.276], [-1.003, 8.815, 16.074], [0.712, 16.226, 16.18], [6.005, 11.093, 16.504], [2.472, 6.368, 18.776], [2.223, 9.144, 18.779], [-0.362, 10.306, 18.789], [-2.888, 11.432, 18.763], [4.459, 10.874, 18.81], [1.917, 12.02, 18.81], [-0.633, 13.139, 18.714], [4.78, 8.07, 18.75], [4.223, 13.73, 18.626], [1.673, 14.849, 18.71], [-0.876, 15.943, 18.744], [3.41, 5.009, 21.185], [3.135, 7.832, 21.185], [0.585, 8.962, 21.185], [-1.965, 10.092, 21.185], [5.41, 9.527, 21.185], [2.86, 10.656, 21.185], [0.31, 11.786, 21.185], [-2.24, 12.915, 21.185], [5.135, 12.35, 21.185], [2.585, 13.48, 21.185], [0.035, 14.61, 21.185], [1.527, 7.644, 23.538], [1.252, 10.468, 23.538], [-1.298, 11.598, 23.538], [4.077, 6.515, 23.538], [3.526, 12.162, 23.538], [0.976, 13.292, 23.538], [-1.574, 14.421, 23.538], [3.802, 9.338, 23.538], [-1.023, 8.774, 23.538], [0.701, 16.116, 23.538], [6.076, 11.033, 23.538]]}, "structure_relaxed_by_DFT": {"cell_angstrom": [[4.275, 6.212, 0.0], [-7.925, 6.212, 0.0], [0.0, 0.0, 29.038]], "elements": ["Ni", "Ni", "Si", "Si", "Ni", "Ni", "Si", "Si", "Si", "Si", "Ni", "Ni", "Si", "Si", "Ni", "Ni", "Ni", "Ni", "Si", "Si", "Ni", "Ni", "Si", "Si", "Si", "Si", "Ni", "Ni", "Si", "Si", "Ni", "Ni", "Ni", "Ni", "Si", "Si", "Ni", "Ni", "Si", "Si", "Si", "Si", "Ni", "Ni", "Si", "Si", "Ni", "Ni", "Ni", "Ni", "Si", "Si", "Ni", "Ni", "Si", "Si", "Si", "Si", "Ni", "Ni", "Si", "Si", "Ni", "Ni", "Ag", "Ag", "Ag", "Ag", "Ag", "Ag", "Ag", "Ag", "Ag", "Ag", "Ag", "Ag", "Ag", "Ag", "Ag", "Ag", "Ag", "Ag", "Ag", "Ag", "Ag", "Ag", "Ag", "Ag", "Ag", "Ag", "Ag", "Ag", "Ag", "Ag", "Ag", "Ag", "Ag", "Ag", "Ag", "Ag", "Ag", "Ag", "Ag", "Ag", "Ag", "Ag", "Ag", "Ag"], "positions_angstrom": [[-5.387, 9.646, 5.5], [-3.562, 3.434, 5.5], [0.375, 2.966, 5.784], [-1.45, 9.179, 5.784], [-1.313, 4.543, 6.157], [-3.138, 10.755, 6.157], [0.251, 6.2, 6.136], [-5.849, 6.2, 6.136], [2.616, 5.547, 6.048], [-3.484, 5.547, 6.048], [-0.099, 0.843, 6.418], [-1.924, 7.055, 6.418], [-3.733, 8.477, 6.472], [-1.908, 2.265, 6.472], [-5.943, 8.16, 7.347], [0.157, 8.16, 7.347], [1.037, 4.431, 7.529], [-5.063, 4.431, 7.529], [-3.025, 10.318, 8.31], [-1.2, 4.106, 8.31], [3.174, 5.622, 8.47], [-2.926, 5.622, 8.47], [0.301, 1.17, 8.656], [-1.525, 7.382, 8.656], [-5.173, 6.4, 8.691], [0.927, 6.4, 8.691], [-3.765, 8.162, 8.837], [-1.939, 1.95, 8.837], [-5.483, 9.692, 9.061], [-3.658, 3.48, 9.061], [0.202, 3.158, 9.784], [-1.623, 9.371, 9.784], [-0.774, 5.623, 10.057], [-6.878, 5.628, 10.058], [3.087, 5.309, 10.789], [-3.016, 5.319, 10.784], [-4.732, 6.851, 10.98], [1.364, 6.843, 10.991], [-3.326, 8.629, 11.149], [-1.507, 2.402, 11.139], [0.953, 1.416, 11.16], [-0.878, 7.626, 11.165], [-5.572, 9.374, 11.356], [-3.754, 3.17, 11.361], [0.61, 4.659, 11.548], [-5.487, 4.677, 11.54], [-3.464, 10.569, 12.372], [-1.654, 4.347, 12.357], [-2.563, 6.884, 12.486], [-0.718, 0.656, 12.473], [-4.79, 6.564, 13.292], [1.33, 6.494, 13.285], [-6.565, 7.991, 13.431], [-0.426, 7.987, 13.413], [-5.043, 9.538, 13.799], [-3.226, 3.372, 13.834], [-2.66, 8.771, 13.8], [-0.854, 2.567, 13.734], [0.667, 4.268, 13.756], [-5.421, 4.272, 13.73], [-1.021, 5.874, 13.961], [-7.082, 5.878, 14.059], [2.956, 5.438, 14.353], [-3.196, 5.501, 14.384], [1.558, 7.631, 15.788], [1.261, 10.385, 16.508], [-1.217, 11.641, 16.23], [4.116, 6.574, 16.418], [3.475, 12.172, 16.4], [0.995, 13.396, 16.349], [-1.563, 14.483, 16.152], [3.812, 9.353, 16.249], [-1.014, 8.804, 16.052], [0.704, 16.201, 16.189], [5.997, 11.062, 16.443], [2.468, 6.359, 18.697], [2.221, 9.133, 18.726], [-0.369, 10.294, 18.724], [-2.892, 11.425, 18.704], [4.456, 10.867, 18.748], [1.913, 12.01, 18.757], [-0.64, 13.13, 18.651], [4.777, 8.066, 18.691], [4.225, 13.724, 18.583], [1.674, 14.84, 18.651], [-0.878, 15.936, 18.686], [3.412, 5.025, 21.081], [3.137, 7.849, 21.081], [0.587, 8.979, 21.081], [-1.963, 10.108, 21.081], [5.412, 9.543, 21.081], [2.862, 10.673, 21.081], [0.312, 11.802, 21.081], [-2.238, 12.932, 21.081], [5.137, 12.367, 21.081], [2.587, 13.497, 21.081], [0.037, 14.626, 21.081], [1.529, 7.661, 23.434], [1.254, 10.485, 23.434], [-1.296, 11.614, 23.434], [4.079, 6.531, 23.434], [3.529, 12.179, 23.434], [0.979, 13.308, 23.434], [-1.571, 14.438, 23.434], [3.804, 9.355, 23.434], [-1.021, 8.79, 23.434], [0.704, 16.132, 23.434], [6.079, 11.049, 23.434]]}, "run_times": ["search of a film's placings with PET-MAD (108 atoms): 42 s on 16 vCPUs (AMD EPYC).", "r²SCAN+rVV10 relaxation of a slab, 5 runs (44 to 108 atoms): 74 to 426 s each on 16 vCPUs (AMD EPYC, Intel Xeon)."]}